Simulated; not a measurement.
{"formula": "TeCl", "space_group": "C2/m", "property": "band gap", "method": {"name": "HSE06, without phonons or spin–orbit coupling, but for the values that name the coupling", "program": "dft", "known_error": "In our tests on 150 semiconductors to which it gave 1 to 4 eV, HSE06 missed the measured gap by 0.3 eV on average, and was up to about 1 eV too narrow in ionic ones."}, "notes": ["The change that spin–orbit coupling makes to the gap is from HSE06 made self-consistent with it.", "Coordinates of k are in the reciprocal axes of the conventional cell."], "caution": "The crystal's structure or ground state is in some doubt; see the notes after the results.", "structure": {"cell": {"a": 13.636, "b": 4.059, "c": 11.194, "beta": 130.7}, "sites": [["Te", "4i", 0.1038, 0, 0.301], ["Te", "4i", 0.2261, 0, 0.658], ["Cl", "4i", 0.3298, 0, 0.9339], ["Cl", "4i", 0.4677, 0, 0.3171]], "relaxed_in": "r²SCAN+rVV10", "starting_structure": "a calculated one, made by putting other elements into a structure from the Materials Project or the Crystallography Open Database and relaxing it with the learned potential PET-OMat"}, "values": {"band_gap_eV": 1.52, "gap_type": "indirect", "valence_top_at": "zone-boundary point k = (0, 0, 0.5)", "conduction_bottom_at": "zone-boundary point k = (1, 0, −1)", "least_direct_gap_eV": 1.58, "least_direct_gap_at": "zone-boundary point k = (1, 0, −1)", "band_gap_with_spin_orbit_eV": 1.49, "least_direct_gap_with_spin_orbit_eV": 1.53}, "ground_state": {"method": "r²SCAN+rVV10", "program": "dft", "energy_above_hull_meV_per_atom": 29, "band_gap_eV": 1.01, "band_gap_with_spin_orbit_eV": 0.99, "magnetic_order": "none"}, "notes_on_the_results": {"notes": ["The remaining notes are on the crystal's structure and ground state.", "Learned potentials relaxed some other structures of this formula and put them higher, and DFT didn't calculate them, so one may still be lower."]}, "run_times": {"this_property": ["HSE06 single point with band energies, 2 runs (8 atoms): 8 s (24 k-points, bands at 1 k-point) and 16 s (81 k-points, bands at 6 k-points) on 16 vCPUs (AMD EPYC).", "HSE06+SOC single point with band energies (8 atoms, 24 k-points, bands at 1 k-point): 60 s on 16 vCPUs (AMD EPYC).", "Together these used 22 vCPU-minutes."]}}